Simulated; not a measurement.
{"formula": "SrMnS2", "space_group": "Cmcm", "property": "magnetic ordering temperature, exchange couplings and magnons", "method": {"name": "r²SCAN linear response, with a classical Monte Carlo", "program": "The DFT code and UppASD 6.0.2", "known_error": "On insulators it came within a fifth of the measured ordering temperature for 10 of 16 in our first test, but within a quarter for only 3 of 11 in a second, where it gave 0.5 to 5 times the measured one."}, "notes": ["The spins are turned slightly, with all the electrons free to relax, and the energy is mapped on E = −Σ J e·e over pairs of unit vectors, so a positive J favours parallel spins.", "The magnons are from linear spin-wave theory without anisotropy.", "The response is on a k-mesh of 64 points, with 172 empty bands and a smearing of 0.05 eV.", "The Curie–Weiss temperature is much rougher than an ordering temperature, and can have the wrong sign where couplings compete.", "A coupling's neighbours are the number of such pairs that an atom of its first site has, on average.", "With the same couplings, quantum spins S would have mean-field and Curie–Weiss temperatures (S + 1)/S times as large as these classical ones.", "For Cr, Mn, Fe and Ni, r²SCAN's couplings are about 1.1 to 1.7 times too strong (judging by Alaei et al., arXiv:2504.15764). Classical spins order too low, which partly hides that in the temperature.", "The remaining notes are on the crystal's structure and ground state.", "r²SCAN can choose the wrong magnetic order, or give one to a crystal that really has none."], "caution": "Some of these results are doubtful; see the notes after them.", "values": {"neel_temperature_K": 242, "mean_field_temperature_K": 585, "curie_weiss_temperature_K": -605, "model_keeps_the_order": true, "magnon_bandwidth_meV": 68, "fastest_magnon_speed_km_per_s": 27, "slowest_magnon_speed_km_per_s": 1.6, "mean_spins_with_what_they_induce_μB": {"Mn": 4.78}, "chief_couplings": [{"pair": "Mn–Mn", "distance_Å": 3.98, "neighbours": 2, "spins": "opposed", "J_meV": -32.7}, {"pair": "Mn–Mn", "distance_Å": 4.75, "neighbours": 2, "spins": "opposed", "J_meV": -41.1}, {"pair": "Mn–Mn", "distance_Å": 5.32, "neighbours": 4, "spins": "half opposed", "J_meV": -1.8}, {"pair": "Mn–Mn", "distance_Å": 6.19, "neighbours": 4, "spins": "parallel", "J_meV": 1.4}, {"pair": "Mn–Mn", "distance_Å": 6.97, "neighbours": 2, "spins": "parallel", "J_meV": -1.1}, {"pair": "Mn–Mn", "distance_Å": 7.02, "neighbours": 4, "spins": "half opposed", "J_meV": -0.8}]}, "structure": {"cell": {"a": 3.976, "b": 13.455, "c": 6.965}, "sites": [["Sr", "4c", 0, 0.3839, 0.25], ["Mn", "4c", 0, 0.1199, 0.25], ["S", "4a", 0, 0, 0], ["S", "4c", 0, 0.7155, 0.25]], "relaxed_in": "r²SCAN", "starting_structure": "a calculated one from the Alexandria database"}, "ground_state": {"method": "r²SCAN", "program": "dft", "energy_above_hull_meV_per_atom": 32, "magnetic_order": "antiferromagnetic"}, "notes_on_the_results": {"notes": ["In this calculation it is an insulator.", "All of one atom's couplings add up to: Mn +151 meV. In such a sum each counts as positive where it favours this order. The model fades them out between 7 and 14 Å, and each sum is of the faded ones, though the chief couplings are given whole. In the model, parallel spins lie 154 meV per spin above this order, with the structure held.", "This order isn't quite stable in the model, but cooling it in UppASD finds nothing that is lower by a thousandth of its energy.", "In one direction its order has next to no stiffness, since its layers or chains are hardly coupled or since couplings cancel, and a lone layer or chain of such spins never quite orders. So the Monte Carlo's figure is only an estimate: the temperature at which the order spreads across the finite sample that was simulated, or across one of its layers. Whether and where the real crystal orders would depend on its anisotropy and on quantum fluctuations, which are left out.", "The remaining notes are on the crystal's structure and ground state.", "Without a U, the gap in r²SCAN of a compound with moments on an open d shell can be several times too narrow."]}, "run_times": {"this_property": ["r²SCAN single point (16 atoms, 40 k-points, spin-polarised, light settings): 23 s on 4 vCPUs (Intel Xeon).", "r²SCAN single point with exchange couplings (16 atoms, 64 k-points, spin-polarised): 2.5 min on 16 vCPUs (AMD EPYC).", "UppASD, classical Heisenberg Monte Carlo temperature scan with the model's ground state and spin waves (4 spins and 244 couplings per cell, supercells of some thousands of spins): 34 s on 16 vCPUs (AMD EPYC).", "Together these used 51 vCPU-minutes."]}}